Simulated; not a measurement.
{"formula": "Mg2Co2Ga", "space_group": "P4/mbm", "property": "relaxed structure and formation energy", "method": {"name": "r²SCAN", "program": "dft", "known_error": "On magnetic metals in our tests, it missed measured formation enthalpies by 0.08 eV per atom and volumes by 2% on average. Its competing phases and elements may have used any of our builds. Put on one zero, their energies agreed within 0.13 meV per atom in nine of ten, but about one magnetic run in fifty ended in another state."}, "notes": ["A learned potential took the relaxation's first steps, and DFT finished it. No distortion of lower symmetry was looked for, except any that an order of spins or orbitals brings, so the crystal may be unstable against one.", "The hull is built from a list of measured and predicted phases of these elements, in the same method. Most of those were relaxed by a learned potential and then loosely by DFT, which in a few left the potential's cell as it was.", "In our tests the cohesive energies of 22 transition metals missed by 0.4 eV per atom on average, and a compound carries its elements' errors in proportion.", "The formation energy is relative to hcp Mg, ferromagnetic fcc Co (lower in r²SCAN than its usual form) and α-Ga.", "Our list of phases has no other structure of this formula, so none was compared.", "r²SCAN puts the magnetic metals Cr, Fe and Co too low in energy beside many of their compounds, so one that has been made can seem unstable, most of all where that element is among its competing phases. In our tests, the formation energies of CoSb, Co₂P, Zr₂Co, HfCo₂, FeGe, FeSi and Cr₃Si lay about 0.1 to 0.2 eV per atom above measured ones, but those of Pt's alloys with Cr or Fe (CrPt₃, FePt, FePt₃ and Fe₃Pt) lay about as far below.", "r²SCAN can give a metal moments that are too large, or that the real one lacks, and can choose the wrong order."], "caution": "Some of these results are doubtful; see the notes after them.", "structure": {"cell": {"a": 6.017, "c": 4.173}, "sites": [["Mg", "4g", 0.1702, 0.6702, 0], ["Co", "4h", 0.3698, 0.8698, 0.5], ["Ga", "2b", 0, 0, 0.5]], "relaxed_in": "r²SCAN", "before_relaxation": {"source": "a calculated one from the Open Quantum Materials Database", "space_group": "P4/mbm", "cell": {"a": 6.047, "c": 4.119}, "sites": [["Mg", "4g", 0.1693, 0.6693, 0], ["Co", "4h", 0.3689, 0.8689, 0.5], ["Ga", "2b", 0, 0, 0.5]]}}, "values": {"formation_energy_eV_per_atom": -0.068, "energy_above_hull_meV_per_atom": 77, "cohesive_energy_eV_per_atom": 3.21, "band_gap_eV": 0.0, "states_at_fermi_level_per_eV_per_atom": 0.04, "unenhanced_sommerfeld_coefficient_mJ_per_K2_per_mol_of_atoms": 0.1, "density_g_per_cm3": 5.19, "volume_Å3_per_atom": 15.11, "magnetic_order": "antiferromagnetic", "kind_of_order_is_decided_in_this_method": true, "net_moment_μB_per_formula_unit": 0.0, "dimensions_of_bonding": 3, "is_polar": false, "nearest_neighbours_Å": {"Co–Co": 2.22, "Co–Ga": 2.36, "Mg–Co": 2.69}, "neighbours": {"Mg": "6 Co (2 at 2.69 and 4 at 2.77 Å), 5 Mg (1 at 2.90 and 4 at 3.16 Å) and 4 Ga at 3.06 Å", "Co": "1 Co at 2.22 Å, 2 Ga at 2.36 Å and 6 Mg (2 at 2.69 and 4 at 2.77 Å)", "Ga": "4 Co at 2.36 Å and 8 Mg at 3.06 Å [cuboctahedron]"}, "lowest_mixture_of_other_formulas": [{"formula": "Mg2Co3Ga", "space_group": "R-3m", "share_of_atoms": 0.75, "formation_energy_eV_per_atom": -0.141, "structure_is_from": "our own calculations"}, {"formula": "Mg5Ga2", "space_group": "Ibam", "share_of_atoms": 0.175, "formation_energy_eV_per_atom": -0.142, "structure_is_from": "the Materials Project"}, {"formula": "MgCoGa", "space_group": "Imma", "share_of_atoms": 0.075, "formation_energy_eV_per_atom": -0.197, "structure_is_from": "OQMD"}], "energy_above_that_mixture_meV_per_atom": 77}, "notes_on_the_results": {"notes": ["The states at the Fermi level are averaged over about 0.1 eV. Its bands overlap so little that this average may be what gives it most of them, so they and the Sommerfeld coefficient are only rough.", "The relaxed crystal is itself among the listed phases, one from OQMD.", "It has no gap, as the valence and conduction bands overlap, by at least 0.13 eV."]}, "run_times": {"relaxation_and_ground_state": ["The learned potential PET-OMat, first guess at the structure, which DFT may not use (10 atoms): 7 s on 4 vCPUs (AMD EPYC).", "r²SCAN single point, 9 runs (10 atoms): from 10 s (72 k-points, spin-polarised) to 42 s (300 k-points, spin-polarised, light settings) on 4 vCPUs (AMD EPYC), summing to 3.6 min.", "r²SCAN single point, 8 runs (20 atoms, spin-polarised): from 9 s (150 k-points, light settings) to 19 s (294 k-points) on 16 vCPUs (AMD EPYC), summing to 1.7 min.", "r²SCAN relaxation, 4 runs (spin-polarised): from 13 s (10 atoms, 250 k-points, 5 steps) to 26 s (20 atoms, 5×5×5 k-mesh, 7 steps) on 16 vCPUs (AMD EPYC), summing to 72 s.", "r²SCAN single point with band energies, 3 runs (20 atoms, 294 k-points, spin-polarised): from 19 s (bands at 7 k-points) to 42 s (bands at 97 k-points) on 16 vCPUs (AMD EPYC), summing to 94 s.", "Together these used 87 vCPU-minutes."]}}